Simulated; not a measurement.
{"formula": "CaHfN2", "space_group": "R-3m", "property": "quasiparticle band gap", "method": {"name": "G₀W₀ from r²SCAN, without phonons or spin–orbit coupling, but for the values that name the coupling", "program": "dft", "known_error": "In our tests on nine chalcogenides, nitrides and silicides of early transition metals, G₀W₀ from r²SCAN missed the measured gap by 0.15 eV on average, and was usually too wide."}, "notes": ["For the gap with spin–orbit coupling, each band edge is moved as the coupling moves it in r²SCAN.", "The DFT code gives the quasiparticle levels, and our own scripts extrapolate them in plane waves and k-points and interpolate them onto a denser mesh of k-points.", "Coordinates of k are in the reciprocal axes of the conventional cell."], "values": {"band_gap_eV": 1.61, "gap_type": "indirect", "valence_top_at": "Γ", "conduction_bottom_at": "zone-boundary point k = (0, 0.5, 1)", "least_direct_gap_eV": 2.45, "least_direct_gap_at": "zone-boundary point k = (0, 0.5, 1)", "numerical_error_eV": 0.06, "quasiparticle_weight_at_valence_top": 0.76, "quasiparticle_weight_at_conduction_bottom": 0.81, "gap_between_the_same_states_in_r²SCAN_eV": 0.87, "gap_between_the_same_states_with_bare_exchange_eV": 7.9, "band_gap_with_spin_orbit_eV": 1.58, "least_direct_gap_with_spin_orbit_eV": 2.36}, "structure": {"cell": {"a": 3.279, "c": 16.746}, "sites": [["Ca", "3a", 0, 0, 0], ["Hf", "3b", 0, 0, 0.5], ["N", "6c", 0, 0, 0.2376]], "relaxed_in": "r²SCAN", "starting_structure": "a calculated one from the Materials Project"}, "ground_state": {"method": "r²SCAN", "program": "dft", "energy_above_hull_meV_per_atom": 0, "band_gap_eV": 0.87, "band_gap_with_spin_orbit_eV": 0.83, "magnetic_order": "none"}, "notes_on_the_results": {"notes": ["On 400 k-points, with the screening and the empty bands cut off at 100 eV, G₀W₀'s gap is an unconverged 1.24 eV. Extrapolating the mesh, from 256 and 400 points, changes that by +0.02 eV. Extrapolating the basis, by runs with harder PAW files and cutoffs of up to 400 eV on a coarser mesh, and by a remainder that is fitted to higher cutoffs in small cells, changes it by +0.36 eV. The numerical error is about ±0.06 eV, mostly from the basis."]}, "run_times": {"this_property": ["G₀W₀@r²SCAN quasiparticle energies with their ground state, 5 runs (4 atoms): from 3 s (16 k-points, 141 bands, 100 eV screening cutoff) to 18 s (16 k-points, 967 bands, 400 eV screening cutoff) on 4 vCPUs (AMD EPYC), summing to 53 s.", "G₀W₀@r²SCAN quasiparticle energies with their ground state (4 atoms, 400 k-points, 141 bands, 100 eV screening cutoff): 8 s on 16 vCPUs (AMD EPYC).", "r²SCAN single point with band energies (4 atoms, 500 k-points, bands at 44 k-points): 7 s on 4 vCPUs (Intel Xeon Platinum 8488C).", "r²SCAN+SOC single point with band energies (4 atoms, 256 k-points, with a search for the band edges over many further k-points): 4 s on 4 vCPUs (AMD EPYC 9R45).", "Together these used 6.4 vCPU-minutes."]}}